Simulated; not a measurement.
{"formula": "CeTe3", "space_group": "Cmcm", "property": "relaxed structure and ground state", "method": {"name": "revPBE+D3", "program": "dft", "in_general": "The crystal is relaxed with density functional theory in a plane-wave PAW code, using revPBE+D3, with spin. That is revPBE, a GGA functional, with the D3(BJ) correction for dispersion forces. DFT starts from a learned potential's guess (PET-MAD or PET-OMat) where that lies near the starting structure, and from the starting structure too where the guess goes far. A few collinear magnetic orders are tried wherever a moment survives, and the relaxation keeps the starting symmetry unless such an order lowers it. All this is at 0 K, for perfectly ordered crystals, without zero-point energy, spin–orbit coupling or a Hubbard U.", "caveats": ["The ground state's runs didn't search the filling of the open d or f shell, so a state of lower energy, perhaps with a gap, may have been missed."]}, "notes": ["Ce's 4f electrons are in the valence. Functionals often place such levels poorly, and we haven't tested revPBE+D3 on them."], "values": {"volume_Å3_per_atom": 29.04, "density_g_per_cm3": 7.48, "formation_energy_eV_per_atom": -0.992, "band_gap_eV": 0.0, "magnetic_order": "antiferromagnetic", "net_spin_moment_μB_per_formula_unit": 0.0, "largest_atomic_spin_moment_μB": 0.66}, "structure": {"cell": {"a": 4.342, "b": 24.597, "c": 4.35}, "sites": [["Ce", "4c", 0, 0.1659, 0.25], ["Te", "4c", 0, 0.2973, 0.25], ["Te", "4c", 0, 0.568, 0.25], ["Te", "4c", 0, 0.9323, 0.25]], "relaxed_in": "revPBE+D3", "starting_structure": "a calculated one from the Materials Project", "before_relaxation": {"space_group": "Cmcm", "cell": {"a": 4.391, "b": 26.255, "c": 4.393}, "sites": [["Ce", "4c", 0, 0.1689, 0.25], ["Te", "4c", 0, 0.2951, 0.25], ["Te", "4c", 0, 0.5741, 0.25], ["Te", "4c", 0, 0.9261, 0.25]]}}, "notes_on_the_results": {"notes": ["Relaxed CeTe₃: space group Cmcm, 8 atoms in the primitive cell, 29.04 Å³ per atom, 7.48 g/cm³", "Neighbours: Ce has 9 Te at 3.20 to 3.25 Å. Te1 has 5 Ce (4 at 3.20 and 1 at 3.23 Å). Te2 has 4 Te at 3.07 Å and 2 Ce at 3.24 Å. Te3 has 4 Te at 3.07 Å and 2 Ce at 3.25 Å.", "The strongest bonds, judged by their lengths, form layers, and the shortest contact between those is Te–Te at 3.98 Å.", "Formation energy: −0.992 eV per atom, from fcc Ce (space group Fm-3m) and trigonal Te (space group P3_121).", "Magnetism: undecided, since the lowest states are too close to rank with confidence. One has a net moment of 0.6 μB per formula unit, and the results here are for another, which is antiferromagnetic, with no net moment. Spins are opposed in all of the Ce–Ce pairs at 4.35 Å and in half at 5.15 Å. The spins form alternating (111) layers, 3.0 Å apart. The pairs that Te bridges at over 140° are Ce–Te–Ce at 6.15 Å (147°), all parallel. The moments within atomic spheres, whose radii are about 0.4 of each atom's shortest bond and so grow with it, are Ce ±0.66 μB.", "This is the lowest state found from nine collinear starts. On the structure relaxed from parallel spins, rougher runs with fewer k-points give the states these energies in meV per Ce, by the share of Ce–Ce pairs that are opposed: this order (all at 4.34 Å, half at 5.15 Å, none at 6.14 Å and half at 8.44 Å), −13.2; none at 4.34 Å, all at 5.15 Å, none at 6.14 Å and none at 8.44 Å, −1.9; parallel, 0; parallel with another filling of the orbitals, +7.4; half at 4.34 Å, half at 5.15 Å, all at 6.14 Å and half at 8.44 Å, +24. With each relaxed and with the full k-points, this state lies 0.4 meV per Ce below parallel spins. The list leaves out further states, from +16.6 up.", "Band gap (revPBE+D3): none, so it is a metal. The density of states at the Fermi level, averaged over about 0.1 eV, is 1.06 per eV per atom."]}, "run_times": {"this_calculation": ["revPBE+D3 single point, 8 runs: from 9 s (8 atoms, 128 k-points, light settings) to 3.2 min (16 atoms, 64 k-points, spin-polarised, light settings) on 4 vCPUs, summing to 9.8 min.", "revPBE+D3 single point, 5 runs (spin-polarised, light settings): from 36 s (16 atoms, 80 k-points) to 1.7 min (16 atoms, 98 k-points) on 16 vCPUs, summing to 5.1 min.", "revPBE+D3 single point (16 atoms, 192 k-points, spin-polarised): 22 min on 32 vCPUs (Intel Xeon).", "revPBE+D3 relaxation, 3 runs (8 atoms, spin-polarised): from 1.7 min (480 k-points, 5 steps) to 2.0 min (384 k-points, 6 steps) on 16 vCPUs, summing to 5.5 min.", "revPBE+D3 relaxation, 2 runs (16 atoms, spin-polarised, 4 steps): 32 min (240 k-points) and 38 min (192 k-points) on 32 vCPUs.", "revPBE+D3 relaxation, with its SCF unconverged (16 atoms, 240 k-points, spin-polarised): 7.7 min on 16 vCPUs (AMD EPYC).", "revPBE+D3 single point with band energies, 2 runs (16 atoms, 240 k-points, bands at 260 k-points, spin-polarised): 8.1 to 10 min each on 16 vCPUs.", "revPBE+D3 single point with band energies (16 atoms, 240 k-points, bands at 260 k-points, spin-polarised): 9.8 min on 32 vCPUs (AMD EPYC).", "s-dftd3, D3 dispersion energies at several volumes (8 atoms): 1 s on 4 vCPUs (Intel Xeon).", "Together these used 64 vCPU-hours."]}}